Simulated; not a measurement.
{"formula": "RuAlSi", "space_group": "P-1", "property": "relaxed structure and formation energy", "method": {"name": "r²SCAN", "program": "dft", "known_error": "On alloys and other crystals with few anions or none in our tests, it missed measured formation enthalpies by 0.05 eV per atom and volumes by 1.5% on average. Its competing phases and elements may have used any of our builds. Put on one zero, their energies agreed within 0.13 meV per atom in nine of ten, but about one magnetic run in fifty ended in another state."}, "notes": ["A learned potential took the relaxation's first steps, and DFT finished it. No distortion of lower symmetry was looked for, except any that an order of spins or orbitals brings, so the crystal may be unstable against one.", "The hull is built from a list of measured and predicted phases of these elements, in the same method. Most of those were relaxed by a learned potential and then loosely by DFT, which in a few left the potential's cell as it was.", "In our tests the cohesive energies of 22 transition metals missed by 0.4 eV per atom on average, and a compound carries its elements' errors in proportion.", "The states at the Fermi level are averaged over about 0.1 eV.", "The formation energy is relative to hcp Ru, fcc Al and diamond Si.", "Our list of phases has no other structure of this formula, so none was compared."], "structure": {"cell": {"a": 4.481, "b": 4.5, "c": 4.554, "alpha": 94.29, "beta": 94.62, "gamma": 119.48}, "sites": [["Ru", "2i", 0.2228, 0.2159, 0.2737], ["Al", "2i", 0.1148, 0.4443, 0.7608], ["Si", "2i", 0.4322, 0.1142, 0.7583]], "relaxed_in": "r²SCAN", "before_relaxation": {"source": "a calculated one from the Alexandria database", "space_group": "P-1", "cell": {"a": 4.51, "b": 4.53, "c": 4.589, "alpha": 94.27, "beta": 94.54, "gamma": 119.39}, "sites": [["Ru", "2i", 0.2228, 0.2162, 0.2733], ["Al", "2i", 0.1137, 0.444, 0.7603], ["Si", "2i", 0.4315, 0.1143, 0.7585]]}}, "values": {"formation_energy_eV_per_atom": -0.567, "energy_above_hull_meV_per_atom": 101, "cohesive_energy_eV_per_atom": 5.42, "band_gap_eV": 0.0, "states_at_fermi_level_per_eV_per_atom": 0.1, "unenhanced_sommerfeld_coefficient_mJ_per_K2_per_mol_of_atoms": 0.23, "density_g_per_cm3": 6.56, "volume_Å3_per_atom": 13.16, "magnetic_order": "none", "dimensions_of_bonding": 3, "is_polar": false, "nearest_neighbours_Å": {"Ru–Si": 2.49, "Al–Si": 2.51}, "neighbours": {"Ru": "5 Si at 2.49 to 2.69 Å, 5 Al at 2.56 to 2.72 Å and 3 Ru (1 at 2.94, 1 at 3.02 and 1 at 3.07 Å)", "Al": "4 Si at 2.51 to 2.74 Å, 5 Ru at 2.56 to 2.72 Å and 2 Al at 2.60 and 2.69 Å", "Si": "5 Ru at 2.49 to 2.69 Å, 4 Al at 2.51 to 2.74 Å and 2 Si at 2.65 and 2.73 Å"}, "lowest_mixture_of_other_formulas": [{"formula": "RuAl2", "space_group": "Fddd", "share_of_atoms": 0.5, "formation_energy_eV_per_atom": -0.769, "structure_is_from": "the Materials Project"}, {"formula": "RuSi2", "space_group": "Cmce", "share_of_atoms": 0.5, "formation_energy_eV_per_atom": -0.566, "structure_is_from": "the Materials Project"}], "energy_above_that_mixture_meV_per_atom": 101}, "notes_on_the_results": {"notes": ["No lower state came from starting with parallel spins.", "Its electrons could fill whole bands, but these overlap the next by at least 0.99 eV."]}, "run_times": {"relaxation_and_ground_state": ["The learned potential PET-MAD, first guess at the structure, which DFT may not use (6 atoms): 13 s on 4 vCPUs (Intel Xeon).", "r²SCAN single point, 2 runs (6 atoms): 7 s (5×5×5 k-mesh, spin-polarised) and 8 s (448 k-points, light settings) on 4 vCPUs (AMD EPYC).", "r²SCAN single point, 3 runs (6 atoms): from 4 s (448 k-points, spin-polarised, light settings) to 13 s (11×11×11 k-mesh) on 16 vCPUs, summing to 23 s.", "r²SCAN relaxation (6 atoms, 560 k-points, 7 steps): 10 s on 16 vCPUs (AMD EPYC).", "r²SCAN single point with band energies (6 atoms, 693 k-points, bands at 1,624 k-points): 9 s on 16 vCPUs (AMD EPYC).", "Together these used 13 vCPU-minutes."]}}